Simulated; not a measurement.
{"formula": "Bi2Pd2O7", "space_group": "Fd-3m", "property": "elastic stiffness", "method": {"name": "r²SCAN, from the stresses under strains of about 1% with the atoms relaxed, at 0 K", "program": "dft", "known_error": "In our tests of r²SCAN on semiconductors and insulators without moments, the bulk modulus was typically 6% from the measured one (167 crystals), and the shear modulus 4%, mostly too high (57)."}, "notes": ["The constants are the independent ones, in Voigt's notation.", "The first three moduli are a polycrystal's, as Hill's means of Reuss's and Voigt's bounds, and they give the sound speeds and the Debye temperature. The hydrostatic bulk modulus is a single crystal's, in the limit of zero pressure. The minimum conductivity is Cahill's estimate of what vibrations alone would carry in the same solid fully disordered, at high temperature, and isn't the crystal's.", "An elastically stable crystal can still have unstable vibrations.", "The values leave out spin–orbit coupling."], "caution": "The crystal's structure or ground state is in some doubt; see the notes after the results.", "structure": {"origin_choice": 2, "cell": {"a": 10.387}, "sites": [["Bi", "16c", 0, 0, 0], ["Pd", "16d", 0.5, 0.5, 0.5], ["O", "8a", 0.125, 0.125, 0.125], ["O", "48f", 0.4192, 0.125, 0.125]], "relaxed_in": "r²SCAN", "starting_structure": "a calculated one from the Alexandria database"}, "values": {"bulk_modulus_GPa": 186, "shear_modulus_GPa": 78.0, "young_modulus_GPa": 205, "poisson_ratio": 0.32, "elastically_stable": true, "elastic_constants_GPa": {"C11": 277, "C12": 140, "C44": 85.0}, "density_g_per_cm3": 8.81, "hydrostatic_bulk_modulus_GPa": 186, "bulk_modulus_bounds_GPa": [186, 186], "shear_modulus_bounds_GPa": [77.6, 78.4], "universal_anisotropy_index": 0.05, "bulk_over_shear_modulus": 2.38, "young_moduli_along_x_y_z_GPa": [183, 183, 183], "linear_compressibilities_along_x_y_z_per_TPa": [1.8, 1.8, 1.8], "longitudinal_sound_speed_km_per_s": 5.73, "transverse_sound_speed_km_per_s": 2.98, "mean_sound_speed_km_per_s": 3.33, "debye_temperature_K": 425, "minimum_lattice_thermal_conductivity_W_per_m_K": 1.2}, "ground_state": {"method": "r²SCAN", "program": "dft", "energy_above_hull_meV_per_atom": 27, "magnetic_order": "none"}, "notes_on_the_results": {"notes": ["The remaining notes are on the crystal's structure and ground state.", "In our tests on compounds of Rh, Ir, Pd, Pt or Au with oxygen or a halogen, so narrow a gap in r²SCAN was typically 45 to 65% narrower than HSE06's, which may itself be too wide."]}, "run_times": {"this_property": ["r²SCAN relaxation in a fixed cell for the elastic constants, 3 runs (22 atoms, 6×6×6 k-mesh): from 11 s (1 step) to 27 s (4 steps) on 16 vCPUs (AMD EPYC), summing to 65 s."]}}